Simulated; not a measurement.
{"subject": "Diffusion of one Co adatom on two layers of pseudomorphic Co on Cu(111)", "series": ["Adatoms on two layers of pseudomorphic Co on Cu(111), in which the adatom changes", "Co adatoms on Cu(111), with a pseudomorphic cap beneath them, in which the cap changes"], "substrate": "The cell has Co₃₂Cu₄₈ and one adatom, in 10.08 × 10.08 Å at 60°, and is 23.7 Å high. It was cut from the fcc crystal (a = 3.564 Å in PBEsol), with close-packed rows along x, and its lowest 32 atoms are held. The added element's arrangement is a chosen model, begun on the sites that continue the metal's own stacking, and wasn't compared with others, such as mixed, clustered or misfitted ones. In PBEsol the slab's moments of over 0.3 μB are all parallel. The clean slab was relaxed in each semilocal method, also from one random shake, which found nothing lower by over 0.02 eV. No other reconstruction was tried, whatever the real face does.", "method": {"PBEsol": "Plane-wave PAW in the DFT code, with a cutoff of 420 eV (the middle of a smooth one), 3 × 3 k-points centred on Γ, Gaussian smearing of 0.15 eV extrapolated to zero, and a dipole correction. Spin is collinear, with a free moment. Each site and saddle is converged to 0.03 eV/Å on DFT's own forces, and each saddle's DFT curvature along its path is negative or nearly zero, unless a doubt says otherwise. Forces had an SCF tolerance of 1e-6 eV an atom, which is looser than the default. Each energy had the default, and the program's search for lower electronic states. In a magnetic slab that search keeps the order of the slab's moments.", "r²SCAN+rVV10": "Converged in the same way at its own lattice constant (-0.1%), with a cutoff of 510 eV. PBEsol's points didn't give its barriers, so it had a search of its own, from those paths.", "RPBE": "Converged in the same way at its own lattice constant (+3.1%), with a cutoff of 420 eV. Its points began at PBEsol's, and it had no search of its own for other sites or paths.", "search": "The learned potential PET-OMat-S v1.0.0, corrected to this case's 10 PBEsol points, proposed the structures. From 6 unlike places it found 2 sites and traced 2 paths between sites, and 4 exchanges with one surface atom, of which DFT followed the lowest if it came within about 0.6 eV of the hops. Every energy here is DFT's, but which sites a saddle joins, and the stability of each point in other directions, rest on that corrected potential. An exchange that DFT didn't follow can still end far below the adatom's lowest site.", "left_out": "The energies have no zero-point or thermal part, and no spin–orbit coupling. The cell is neutral, and the surface has no defects but those named."}, "known_errors": ["No measurement on a strained, capped, alloyed or partly covered metal was compared. Against 87 measured barriers on flat faces, mostly of metals, r²SCAN+rVV10's median error is 26% (0.08 eV), more often too high than too low, which misses our mark of 20%. Between cases that share an adatom or a substrate and differ by over 0.1 eV, it has the right order in 169 of 186 pairs, with a mean error of 47% of the mean difference. The measurements have errors too, and those of different laboratories sometimes differ severalfold. On the 67 that all three have, the median errors are 25% in r²SCAN+rVV10, 26% in PBEsol and 19% in RPBE.", "Against 26 measured adsorption energies of metal atoms, nearly all on metals, r²SCAN+rVV10's median error is 26% (0.53 eV; always guessing the measured median gives 15%), and it binds too strongly in 21. That misses our mark of 10%.", "A harder search from other starts, begun on another potential, was made for 24 random cases of this sort. It changed none of 31 barriers by over 0.03 eV, and 2 more had a value in only one of the searches. Rearranged structures are only met by chance, and it met one over 0.1 eV below the usual search's lowest in 1 of those cases. In one its lowest site was 1.6 eV (20%) higher.", "In 15 random cases on flat metals, two more layers with a finer k-mesh and more vacuum changed barriers by a mean of 0.01 eV (2% of their mean size) and at most 0.03 eV, and adsorption energies by a mean of 0.04 eV (1% or less of their mean size) and at most 0.14 eV. In 1 case the larger cell gave no barrier. In one more the two cells' lowest sites were unlike structures, 2.8 eV apart.", "In 11 random cases on flat metals, a wider cell changed barriers by a mean of 0.01 eV (3% of their mean size) and at most 0.07 eV, and adsorption energies by a mean of 0.04 eV (1% of their mean size) and at most 0.11 eV. In one more the two cells' lowest sites were unlike structures, 1.1 eV apart."], "meanings": "An adsorption energy is from the clean slab and the free atom, and is negative where the atom binds. A barrier for hopping is the highest saddle on the lowest route that was found from the adatom's lowest site to a copy of it, less that site's energy. A structure counts as rearranged, and not as a site, if an atom of the slab has left its place, or if the adatom lies over 2 Å below where it would touch the slab from above (by covalent radii).", "energies_eV": {"barrier for hopping, in the easiest direction": {"PBEsol": 0.163, "r²SCAN+rVV10": 0.071, "RPBE": 0.1}, "adsorption energy": {"PBEsol": -4.599, "r²SCAN+rVV10": -4.015, "RPBE": -3.425}}, "agreement_between_methods": ["The barrier for hopping spans 0.092 eV among these 3 methods, or 83% of their mean size.", "The adsorption energy spans 1.174 eV among these 3 methods, or 29% of their mean size.", "They agree on the sign of each energy that more than one of them gives."], "rates_per_second": {"about": "At 25, 100, 250 and 400 °C, for crossing one copy of that saddle from the site that its barrier counts from, by transition-state theory with no tunnelling or recrossing. Every method takes PBEsol's prefactors, which treat the adatom alone, on a held slab, as a quantum harmonic oscillator. The prefactors haven't been checked against measurements, and an error of 0.1 eV in a barrier changes a rate 49-fold at 25 °C and 5.6-fold at 400 °C.", "hopping, in the easiest direction": {"prefactor": "3.0e12, 3.0e12, 3.0e12, 3.0e12 (from vibrations of 3.8, 3.8 and 7.2 THz at the site, and 4.8 and 7.2 THz across the saddle)", "note": "The barrier is under 3 kT from 25 °C in r²SCAN+rVV10, and from 250 °C in RPBE, and from 400 °C in PBEsol. The motion is then no longer by separate hops, and the rate is only a scale.", "PBEsol": "5.2e9, 1.9e10, 8.0e10, 1.8e11", "r²SCAN+rVV10": "1.9e11, 3.3e11, 6.1e11, 8.7e11", "RPBE": "6.1e10, 1.3e11, 3.2e11, 5.3e11", "fastest_over_slowest": "36, 17, 7.7, 4.9"}}, "routes_in_PBEsol": {"barrier for hopping, in the easiest direction": "Routes of this height span the whole plane. On the corrected potential one of them has 2 moves, of 1.5 and 1.5 Å, and advances by (1.3, -2.2) Å."}, "sites_and_saddles_in_PBEsol": {"lowest site": {"place": "an hcp hollow (above an atom of the second layer)", "nearest_neighbours_A": "3 Co at 2.22", "height_over_the_clean_slab's_outermost_atom_A": 1.62, "most_displaced_atom_of_the_slab": "Co, by 0.08 Å", "adatom's_Bader_charge_e": 0.07, "adatom's_Hirshfeld_moment_muB_along_the_top_layer's": 2.11, "change_in_the_work_function_eV": -0.44, "atoms_around_the_adatom_A": "Co 0.00 0.00 0.00; Co 1.32 0.76 -1.61; Co 0.00 -1.53 -1.61; Co -1.32 0.76 -1.61; Co 2.51 -1.45 -1.60; Co 0.00 2.90 -1.60; Co -2.51 -1.45 -1.60; Co 0.00 0.00 -3.48; Co 3.79 0.73 -1.63; Co 2.53 2.91 -1.63; Co -2.53 2.91 -1.63; Co 1.26 -3.65 -1.63; Co -1.26 -3.65 -1.63; Co -3.79 0.73 -1.63"}, "saddle of the hop": {"energy_over_the_lowest_site_eV": 0.163, "place": "a bridge", "nearest_neighbours_A": "2 Co at 2.17, 1 Co at 2.49", "height_over_the_clean_slab's_outermost_atom_A": 1.63, "most_displaced_atom_of_the_slab": "Co, by 0.14 Å", "adatom's_Bader_charge_e": 0.06, "adatom's_Hirshfeld_moment_muB_along_the_top_layer's": 2.13, "change_in_the_work_function_eV": -0.46, "adatom's_rough_share_of_the_motion_along_the_path": 0.92, "atoms_around_the_adatom_A": "Co 0.00 0.00 0.00; Co 0.54 1.30 -1.66; Co -0.86 -1.11 -1.66; Co 1.69 -0.98 -1.54; Co -1.99 1.15 -1.56; Co -0.78 0.45 -3.49; Co 3.01 1.19 -1.62; Co 0.48 -3.20 -1.62; Co -0.78 3.38 -1.62; Co -3.32 -1.02 -1.62; Co 1.75 0.45 -3.50; Co 0.49 -1.74 -3.50; Co 1.74 3.38 -1.64; Co -2.06 -3.20 -1.64"}, "other site 1": {"energy_over_the_lowest_site_eV": 0.125, "place": "an fcc hollow (above no atom of the second layer)", "nearest_neighbours_A": "3 Co at 2.24", "height_over_the_clean_slab's_outermost_atom_A": 1.66, "most_displaced_atom_of_the_slab": "Co, by 0.06 Å", "adatom's_Bader_charge_e": 0.06, "adatom's_Hirshfeld_moment_muB_along_the_top_layer's": 2.13, "change_in_the_work_function_eV": -0.48, "atoms_around_the_adatom_A": "Co 0.00 0.00 0.00; Co -1.31 -0.76 -1.65; Co 1.31 -0.76 -1.64; Co 0.00 1.51 -1.65; Co -2.52 1.45 -1.64; Co 0.00 -2.91 -1.64; Co 2.52 1.45 -1.64; Co 0.00 -1.46 -3.53; Co -1.27 0.73 -3.53; Co 1.27 0.73 -3.53; Co -3.78 -0.73 -1.66; Co -2.52 -2.91 -1.66; Co -1.26 3.64 -1.66; Co 1.26 3.64 -1.66; Co 2.52 -2.91 -1.66; Co 3.78 -0.73 -1.66"}}, "in_the_other_searches": {"r²SCAN+rVV10": {"lowest site": {"place": "an fcc hollow (above no atom of the second layer)", "nearest_neighbours_A": "3 Co at 2.27", "size_of_the_adatom's_moment_muB": 2.33}, "saddle of the easiest hop": {"place": "0.2 Å from a bridge", "nearest_neighbours_A": "2 Co at 2.20, 1 Co at 2.51", "size_of_the_adatom's_moment_muB": 2.34}}}, "clean_surface": {"work_function_eV": {"PBEsol": 5.04, "r²SCAN+rVV10": 5.07, "RPBE": 4.66}, "top_layer's_d_band_centre_from_the_Fermi_level_eV": {"PBEsol": {"Co": -1.36}}, "largest_Hirshfeld_moment_of_an_atom_muB": {"PBEsol": 1.71, "r²SCAN+rVV10": 1.85, "RPBE": 1.79}}, "free_atom": {"moment_muB": {"PBEsol": 3.0, "r²SCAN+rVV10": 3.0, "RPBE": 3.0}}, "run_times": ["r²SCAN+rVV10 relaxation of a bulk metal in the DFT code (1 atoms): 8 s on 8 vCPUs (AMD EPYC).", "r²SCAN+rVV10 relaxation of a clean slab (80 atoms): 449 s on 16 vCPUs (AMD EPYC).", "PBEsol relaxation of a bulk metal in the DFT code (1 atoms): 7 s on 8 vCPUs (AMD EPYC).", "PBEsol relaxation of a clean slab, 2 runs (80 atoms): 40 to 259 s each on 16 vCPUs (AMD EPYC).", "search for sites and paths on the learned potential PET-OMat-S v1.0.0 (81 atoms): 149 s on 8 vCPUs (AMD EPYC).", "PBEsol single points that steer the search in the DFT code, 3 runs (81 atoms): 174 to 435 s each on 16 vCPUs (AMD EPYC, Intel Xeon).", "search for sites and paths on the learned potential PET-OMat-S v1.0.0, corrected to the DFT points so far, 4 runs (81 atoms): 122 to 235 s each on 8 vCPUs (AMD EPYC, Intel Xeon).", "PBEsol points that settle a minimum, and its search for lower states, in the DFT code, 2 runs (81 atoms): 447 to 923 s each on 16 vCPUs (AMD EPYC, Intel Xeon Platinum 8488C).", "PBEsol points that settle a saddle, and its search for lower states, in the DFT code (81 atoms): 611 s on 16 vCPUs (Intel Xeon 6975P-C).", "PBEsol single point of a clean slab, with the search for lower states, in the DFT code (80 atoms): 364 s on 16 vCPUs (AMD EPYC).", "PBEsol states of a free atom in the DFT code (1 atoms): 26 s on 8 vCPUs (AMD EPYC).", "PBEsol single points for the adatom's vibrations in the DFT code, 2 runs (81 atoms): 715 to 898 s each on 16 vCPUs (Intel Xeon, Intel Xeon Platinum 8488C).", "r²SCAN+rVV10 single point of a clean slab, with the search for lower states, in the DFT code (80 atoms): 659 s on 16 vCPUs (AMD EPYC).", "r²SCAN+rVV10 states of a free atom in the DFT code (1 atoms): 152 s on 8 vCPUs (AMD EPYC).", "r²SCAN+rVV10 points that settle a minimum, and its search for lower states, in the DFT code, 2 runs (81 atoms): 1,271 to 1,441 s each on 16 vCPUs (AMD EPYC 9755, Intel Xeon).", "r²SCAN+rVV10 points that settle a saddle, and its search for lower states, in the DFT code (81 atoms): 2,811 s on 16 vCPUs (Intel Xeon).", "r²SCAN+rVV10 single points that steer the search in the DFT code (81 atoms): 389 s on 16 vCPUs (AMD EPYC).", "RPBE relaxation of a bulk metal in the DFT code (1 atoms): 6 s on 8 vCPUs (AMD EPYC).", "RPBE relaxation of a clean slab, 2 runs (80 atoms): 53 to 220 s each on 16 vCPUs (AMD EPYC).", "RPBE single point of a clean slab, with the search for lower states, in the DFT code (80 atoms): 575 s on 16 vCPUs (Intel Xeon).", "RPBE states of a free atom in the DFT code (1 atoms): 30 s on 8 vCPUs (AMD EPYC).", "RPBE points that settle a minimum, and its search for lower states, in the DFT code, 2 runs (81 atoms): 343 to 590 s each on 16 vCPUs (AMD EPYC, Intel Xeon).", "RPBE points that settle a saddle, and its search for lower states, in the DFT code (81 atoms): 1,049 s on 16 vCPUs (Intel Xeon)."]}